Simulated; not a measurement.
{"formula": "Sr5Mn3O12F", "space_group": "P6_3/m", "property": "Raman spectrum", "method": {"name": "harmonic modes at Γ, from force constants by displacements in r²SCAN+U, and Raman tensors by perturbation theory in PBEsol, with Placzek's formula for a powder's areas at 532 nm and 300 K, off resonance", "program": "The DFT code, with our own scripts for the modes, their symmetries and their areas", "known_error": "In our tests on 11 magnets with a gap, ten of them with a U, half of 62 measured Raman lines were met within 1.2%, and nine in ten within 3.8%."}, "notes": ["Strongest means of largest area. Widths aren't calculated, and a narrow line may stand taller.", "At third order the DFT code takes a magnet only in a GGA without a U, whose gap is usually far too narrow, and the response may then be several times too large. So the lines' areas, the permittivity and any longitudinal frequency are unsettled, and nothing that rests on them counts as a value.", "Only a few kinds of bond are examined in naming a mode's motion, so it may also stretch others.", "Scattering by magnons is left out.", "The remaining notes are on the crystal's structure and ground state.", "In our tests on oxides, the gap in r²SCAN with a U missed measured ones by 0.5 eV on average, and was about as often too wide as too narrow.", "r²SCAN+U can choose the wrong magnetic order, or give one to a crystal that really has none."], "caution": "Some of these results are doubtful; see the notes after them.", "values": {"lines_allowed_by_symmetry": 33, "strongest_line_cm-1": null, "strongest_line_percent_of_area": null, "strongest_line_efficiency_1e-9_per_cm_per_sr": null, "total_efficiency_1e-9_per_cm_per_sr": null, "lines": [{"frequency_cm-1": 40, "symmetry": "E1g", "area_percent_of_strongest": null, "kinetic_energy_and_motion": "Sr 51%, O 39%"}, {"frequency_cm-1": 67, "symmetry": "E2g", "area_percent_of_strongest": null, "kinetic_energy_and_motion": "Sr 72%, O 21%"}, {"frequency_cm-1": 86, "symmetry": "E1g", "area_percent_of_strongest": null, "kinetic_energy_and_motion": "Sr 76%"}, {"frequency_cm-1": 90, "symmetry": "E2g", "area_percent_of_strongest": null, "kinetic_energy_and_motion": "Sr 65%, Mn 18%, O 15%"}, {"frequency_cm-1": 106, "symmetry": "Ag", "area_percent_of_strongest": null, "kinetic_energy_and_motion": "Sr 61%, Mn 20%, O 19%"}, {"frequency_cm-1": 126, "symmetry": "E2g", "area_percent_of_strongest": null, "kinetic_energy_and_motion": "O 45%, Sr 32%, Mn 22%; shifts MnO₄ groups"}, {"frequency_cm-1": 134, "symmetry": "Ag", "area_percent_of_strongest": null, "kinetic_energy_and_motion": "Sr 57%, O 28%, Mn 15%"}, {"frequency_cm-1": 139, "symmetry": "E1g", "area_percent_of_strongest": null, "kinetic_energy_and_motion": "O 64%, Sr 32%; turns MnO₄ groups"}, {"frequency_cm-1": 154, "symmetry": "E2g", "area_percent_of_strongest": null, "kinetic_energy_and_motion": "Sr 61%, O 19%, Mn 18%"}, {"frequency_cm-1": 158, "symmetry": "Ag", "area_percent_of_strongest": null, "kinetic_energy_and_motion": "Mn 42%, O 42%, Sr 16%; shifts MnO₄ groups"}, {"frequency_cm-1": 161, "symmetry": "Ag", "area_percent_of_strongest": null, "kinetic_energy_and_motion": "Sr 90%"}, {"frequency_cm-1": 171, "symmetry": "E1g", "area_percent_of_strongest": null, "kinetic_energy_and_motion": "O 42%, Sr 32%, Mn 26%"}, {"frequency_cm-1": 183, "symmetry": "E2g", "area_percent_of_strongest": null, "kinetic_energy_and_motion": "O 42%, Sr 37%, Mn 21%"}, {"frequency_cm-1": 197, "symmetry": "Ag", "area_percent_of_strongest": null, "kinetic_energy_and_motion": "O 47%, Sr 47%"}, {"frequency_cm-1": 204, "symmetry": "E2g", "area_percent_of_strongest": null, "kinetic_energy_and_motion": "O 62%, Sr 20%, Mn 17%"}, {"frequency_cm-1": 206, "symmetry": "Ag", "area_percent_of_strongest": null, "kinetic_energy_and_motion": "O 66%, Sr 22%"}, {"frequency_cm-1": 243, "symmetry": "E1g", "area_percent_of_strongest": null, "kinetic_energy_and_motion": "O 85%; turns MnO₄ groups"}, {"frequency_cm-1": 279, "symmetry": "E2g", "area_percent_of_strongest": null, "kinetic_energy_and_motion": "F 85%"}, {"frequency_cm-1": 328, "symmetry": "E1g", "area_percent_of_strongest": null, "kinetic_energy_and_motion": "O 96%; bends MnO₄ groups"}, {"frequency_cm-1": 335, "symmetry": "Ag", "area_percent_of_strongest": null, "kinetic_energy_and_motion": "O 80%, Mn 16%; bends MnO₄ groups"}, {"frequency_cm-1": 349, "symmetry": "E2g", "area_percent_of_strongest": null, "kinetic_energy_and_motion": "O 80%, Mn 16%; bends MnO₄ groups"}, {"frequency_cm-1": 355, "symmetry": "E2g", "area_percent_of_strongest": null, "kinetic_energy_and_motion": "O 84%; bends MnO₄ groups"}, {"frequency_cm-1": 363, "symmetry": "E1g", "area_percent_of_strongest": null, "kinetic_energy_and_motion": "O 86%; bends MnO₄ groups"}, {"frequency_cm-1": 373, "symmetry": "Ag", "area_percent_of_strongest": null, "kinetic_energy_and_motion": "O 83%, Mn 15%; bends MnO₄ groups"}, {"frequency_cm-1": 397, "symmetry": "Ag", "area_percent_of_strongest": null, "kinetic_energy_and_motion": "O 84%; bends MnO₄ groups"}, {"frequency_cm-1": 403, "symmetry": "E2g", "area_percent_of_strongest": null, "kinetic_energy_and_motion": "O 83%; bends MnO₄ groups"}, {"frequency_cm-1": 786, "symmetry": "E1g", "area_percent_of_strongest": null, "kinetic_energy_and_motion": "O 74%, Mn 26%; stretches Mn–O antisymmetrically"}, {"frequency_cm-1": 788, "symmetry": "E2g", "area_percent_of_strongest": null, "kinetic_energy_and_motion": "O 74%, Mn 26%; stretches Mn–O antisymmetrically"}, {"frequency_cm-1": 797, "symmetry": "Ag", "area_percent_of_strongest": null, "kinetic_energy_and_motion": "O 75%, Mn 24%; stretches Mn–O antisymmetrically"}, {"frequency_cm-1": 798, "symmetry": "E2g", "area_percent_of_strongest": null, "kinetic_energy_and_motion": "O 75%, Mn 25%; stretches Mn–O antisymmetrically"}, {"frequency_cm-1": 820, "symmetry": "Ag", "area_percent_of_strongest": null, "kinetic_energy_and_motion": "O 78%, Mn 22%; stretches Mn–O antisymmetrically"}, {"frequency_cm-1": 831, "symmetry": "E2g", "area_percent_of_strongest": null, "kinetic_energy_and_motion": "O 96%; stretches Mn–O"}, {"frequency_cm-1": 835, "symmetry": "Ag", "area_percent_of_strongest": null, "kinetic_energy_and_motion": "O 92%; stretches Mn–O"}], "optical_modes_by_where_symmetry_allows_them": {"Raman": "12Ag + 8E1g + 13E2g", "infrared": "8Au + 12E1u", "neither Raman nor infrared": "9Bg + 12Bu + 8E2u"}, "mean_electronic_permittivity_in_PBEsol": null}, "structure": {"cell": {"a": 9.925, "c": 7.433}, "sites": [["Sr", "4f", "1/3", "2/3", 0.0017], ["Sr", "6h", 0.2508, 0.011, 0.25], ["Mn", "6h", 0.0304, 0.6321, 0.25], ["O", "6h", 0.126, 0.5307, 0.25], ["O", "6h", 0.482, 0.3169, 0.25], ["O", "12i", 0.0934, 0.7506, 0.0695], ["F", "2a", 0, 0, 0.25]], "relaxed_in": "r²SCAN+U (U = 1.7 eV on Mn)", "starting_structure": "a guess, made by putting other elements into another crystal's structure, and relaxing or resizing it with learned potentials"}, "ground_state": {"method": "r²SCAN+U", "program": "dft", "energy_above_hull_meV_per_atom": 4, "magnetic_order": "ferromagnetic", "kind_of_order_is_decided_in_this_method": false}, "notes_on_the_results": {"notes": ["Those differ slightly, which adds to the error of any difference between the runs, and can by itself fail a check.", "Its lines under 50 cm⁻¹ aren't counted among the strongest, in the shares or in the efficiencies. They lie close to the laser's own line, and their areas go nearly as the inverse square of an unsure frequency. As calculated, and in percent of the strongest line above 50 cm⁻¹, the area is 54 at 40 cm⁻¹.", "By the unsettled areas, the line of largest area above 50 cm⁻¹, at 328 cm⁻¹ and of symmetry E1g, has an efficiency of 754 × 10⁻⁹ per cm and steradian, and 24% of the area of all the lines above 50 cm⁻¹. Together, they have 3137 × 10⁻⁹ per cm and steradian.", "For the three strongest lines above 50 cm⁻¹ by the unsettled areas, the sites with at least 15% of the kinetic energy are: O1 (41%), O3 (34%) and O2 (22%) in the E1g line at 328 cm⁻¹; O3 (83%) in the Ag line at 835 cm⁻¹; O2 (37%), O3 (29%) and O1 (20%) in the E1g line at 363 cm⁻¹. An element's sites are numbered in the structure's order.", "With a least direct gap of only 1.22 eV in PBEsol, the Raman strengths are rough, and in our test a gap of 1.2 eV gave ZnO the wrong strongest line. They grow fast as a gap narrows, so any error in the gap shows in them, and a laser of 2.33 eV that is near the real gap, or above it, gives other strengths, by resonance.", "A separate calculation of its harmonic spectrum, by frozen waves, found no imaginary mode at its own wavevectors.", "The remaining notes are on the crystal's structure and ground state.", "The magnetic order is undecided, since the lowest states are too close to rank with confidence.", "The gap depends on the order: in r²SCAN+U and on the same k-points, another state, with opposed spins and no net moment, has a gap that is 0.07 eV wider."]}, "run_times": {"this_property": ["r²SCAN+U finite-difference Γ-point phonons with their ground state (42 atoms, 36 k-points, spin-polarised): 21 min on 16 vCPUs (Intel Xeon).", "PBEsol single point (42 atoms, 3×3×3 k-mesh, spin-polarised): 22 s on 4 vCPUs (Intel Xeon).", "PBEsol DFPT Raman tensors and χ⁽²⁾ with their ground state (42 atoms, 3×3×3 k-mesh, 4×4×4 k-mesh for the field's response in a reduced basis, spin-polarised): 54 min on 32 vCPUs (Intel Xeon).", "PBEsol single point (42 atoms, 3×3×3 k-mesh, spin-polarised): 35 s on 4 vCPUs (AMD EPYC).", "PBEsol single point (42 atoms, 80 k-points, spin-polarised): 45 s on 16 vCPUs (Intel Xeon).", "PBEsol single point with band energies, 2 runs (42 atoms, 80 k-points, spin-polarised): 40 s (bands at 32 k-points) and 2.2 min (bands at 50 k-points) on 16 vCPUs.", "Together these used 36 vCPU-hours."]}}